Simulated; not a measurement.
{"formula": "Ba2InN", "space_group": "Cmcm", "property": "optical response and colour of a metal", "method": {"name": "r²SCAN+rVV10", "program": "dft", "known_error": "In our tests on 21 metals, its reflectance near 633 nm missed the measured one by 4 percentage points in the median, but by 19 to 28 in copper, TiN and AuAl₂, and in an earlier test by 38 in VN."}, "notes": ["The spectrum is that of independent particles, without local fields or spin–orbit coupling. The free electrons' damping isn't calculated, but taken as 0.1 eV. The transitions between bands are smeared by 0.1 eV, and their lifetimes, which would smooth peaks and dips, are left out.", "A reflectance is a flat surface's at normal incidence, and the colour is that of its mirror reflection in daylight. They and ε are means over polarisations. The film is free-standing and has that mean ε, and the sunlight is AM1.5G. The sphere is far smaller than the wavelength, and a value for a range is a mean over photon energy.", "The lowest plasmon is taken as the first energy at which ε₁ rises through zero with an ε₂ under 2, or under 5 if that zero is sharp. The strongest peak of energy loss can lie far higher. Over 8 eV ε₁ often grazes zero, so the plasmon can be many eV wide, and another zero could have counted. Its energy hasn't been tested against measurement."], "structure": {"cell": {"a": 3.784, "b": 22.007, "c": 5.667}, "sites": [["Ba", "4c", 0, 0.1141, 0.25], ["Ba", "4c", 0, 0.285, 0.25], ["In", "4c", 0, 0.465, 0.25], ["N", "4c", 0, 0.6987, 0.25]], "relaxed_in": "r²SCAN+rVV10", "starting_structure": "a calculated one from the Alexandria database"}, "values": {"unscreened_plasma_energy_of_free_electrons_eV": 2.16, "least_unscreened_plasma_energy_over_polarisations_eV": 1.36, "polarisation_of_plasmon_and_onset": "along a", "lowest_plasmon_eV": 8.98, "interband_onset_eV": null, "reflectance_percent": {"450 nm": 42, "550 nm": 44, "633 nm": 43, "650 nm": 42}, "permittivity_at_633_nm": {"ε1": 4.3, "ε2": 16}, "interband_ε2": {"0.5 eV": 22, "0.75 eV": 12, "1 eV": 8.5, "1.25 eV": 8.8, "1.5 eV": 9.2, "2 eV": 15, "3 eV": 7.7, "5 eV": 2.9}, "colour_CIELAB": {"L*": 72, "a*": -1, "b*": 2, "C*": 2}, "sunlight_absorbed_by_an_opaque_piece_percent": 54, "daylight_through_a_10_nm_film_percent": 32, "width_of_hyperbolic_range_eV": 0.62, "absorption_of_a_small_sphere_in_water_um2_per_um3": {"400 to 700 nm": 21, "700 to 1350 nm": 7.9}, "mean_interband_ε2_from_800_to_2500_nm": 11}, "ground_state": {"method": "r²SCAN+rVV10", "program": "dft", "energy_above_hull_meV_per_atom": 82, "magnetic_order": "none"}, "notes_on_the_results": {"notes": ["The free electrons' plasma energy is 2.16 eV (3.2 along a, 1.5 along b and 1.4 along c). The plasmon is given for light polarised along a, where the crystal conducts best. That polarisation's ε₁ first rises through zero at 1.80 eV, but with an ε₂ of 5.5 that is too damped to count as a plasmon. The lowest zero that is sharp, or has little loss, is the plasmon at 8.98 eV.", "Up to 8 eV, the mean ε₂ of the transitions between bands has a local peak of 16 at 1.9 eV. For light polarised along a, the ε₂ of the transitions between bands is already over 1 at 0.3 eV, the lowest energy that is looked at, so no onset is given. A clear window, in which it stays under 1 just above the plasmon, is looked for only where the plasmon lies under 5 eV.", "At 633 nm, by axis, ε is 1.2 + 6.2i along a, 9.7 + 12i along b and 2.0 + 29i along c. Depending on the polarisation, it reflects 31% along a, 39% along b and 58% along c, a contrast of 28 points by the unrounded values.", "Between 0.5 and 5 eV, a small sphere of it in water absorbs with its most prominent peak at 4.96 eV, where its cross-section for each volume is 89 μm² per μm³ and ε is −2.2 + 3.3i for the polarisation that absorbs most. The sphere's plasmon needs ε₁ near −3.5 and a small ε₂.", "From 0.67 eV to 1.29 eV the crystal is hyperbolic: ε₁ is negative for one polarisation and positive for another, and in both larger in size than ε₂. The loss matters least at 0.88 eV, where ε is −26 + 15i along a, 16 + 9.3i along b and 13 + 3.7i along c. Its lower end is set by the negative ε₁, and just beyond it ε is −42 + 43i along a. Its upper end is set by the negative ε₁, and just beyond it ε is −8.2 + 8.2i along a."]}, "run_times": {"this_property": ["r²SCAN+rVV10 single point with independent-particle optics (8 atoms, 336 k-points, 168-point k-mesh for the optics, 125 bands, k·p interpolation between the k-points): 86 s on 4 vCPUs (AMD EPYC)."]}}